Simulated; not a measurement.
{"formula": "Fe5Al8", "space_group": "I-43m", "property": "phonon-limited electrical resistivity", "method": {"name": "An attempt at harmonic phonons and their coupling to each spin's electrons by linear response in PBEsol, without spin–orbit coupling, and then at the Boltzmann equation with the spins held as they came out, whose result our own script scales to the converged plasma energies", "program": "dft"}, "notes": ["Magnons and disorder of the spins are left out. They add to the resistivity and mix the two spins' currents, the more so the nearer the ordering temperature is, which isn't calculated here.", "These numbers are for spins that are held in order, which can itself make directions differ. If the real crystal orders only below 300 K, or not at all, then at 300 K its current isn't polarised, and any disordered moments may scatter more than the phonons do.", "It's in PBEsol since the DFT code's linear response in r²SCAN doesn't take magnets.", "The remaining notes are on the crystal's structure and ground state.", "r²SCAN puts the magnetic metals Cr, Fe and Co too low in energy beside many of their compounds, so one that has been made can seem unstable, most of all where that element is among its competing phases.", "r²SCAN can give a metal moments that are too large, or that the real one lacks, and can choose the wrong order."], "caution": "Some of these results are doubtful; see the notes after them.", "values": {"resistivity_300K_microohm_cm": null}, "structure": {"cell": {"a": 8.81}, "sites": [["Fe", "8c", 0.1688, 0.1688, 0.1688], ["Fe", "12e", 0.3593, 0, 0], ["Al", "8c", 0.3944, 0.3944, 0.3944], ["Al", "24g", 0.1893, 0.1893, 0.4621]], "relaxed_in": "r²SCAN", "starting_structure": "a calculated one from the Materials Project"}, "ground_state": {"method": "r²SCAN", "program": "dft", "energy_above_hull_meV_per_atom": 44, "magnetic_order": "antiferromagnetic"}, "notes_on_the_results": {"notes": ["No value is given. It is a semimetal or a poor metal, with a plasma energy of 1.05 eV and 0.39 states per eV per atom in PBEsol for both spins together, whose few or slow carriers depend too much on the functional and the mesh.", "Its Fermi surface has features that are too fine for the mesh. The run's numbers follow all the same. They may be far off.", "The DFT code relaxed the crystal again in PBEsol, starting from the ground state's magnetic order, where its volume is 2.8% smaller. The moments within its atoms' spheres are 27% below the ground state's. Linear response gave its harmonic phonons and their coupling to each spin's electrons, on a mesh that stands for a supercell 15 Å wide.", "With the spins held as they came out, the Boltzmann equation gives a perfect crystal 312 μΩ cm from phonons at 300 K. The mean free path, weighted by the current, is 1.82 nm. That is so short that a real crystal's resistivity would begin to saturate.", "Carriers, in PBEsol: those of each spin have a plasma energy of 0.74 eV and 0.19 states per eV per atom, with λ = 0.21 and λ_tr = 0.21. λ_tr counts each collision by how much it turns the current.", "The two spins conduct alike along every direction, so the current isn't polarised.", "By Drude's formula, the resistivity is scaled from the plasma energies on the Fermi surface's mesh to the converged ones. On half as many points along each axis of that mesh, it differs by 9%. For a spin that carries much of the current, the density of states on the mesh for the Fermi surface is 24% below the converged one, so λ is probably about as much too low. The phonons' own mesh wasn't refined. At q = (0.5, 0, 0) and q = (0.5, 0.5, 0.5) in the reciprocal axes of the cell that is given, where a distortion would double the magnetic cell, the phonons are merely interpolated, so an instability there could be missed."], "on_the_method": {"known_error": "It leaves out magnons and disorder of the spins, and in our tests it gave 0.24 to 0.79 times the measured resistivities of seven magnets that are ordered at 300 K, and Fe's current a polarisation of 21%, against 77% measured in a film (arXiv:2412.20531). Those runs had passed the checks that this one failed."}}, "run_times": {"this_property": ["PBEsol single point (52 atoms, 3×3×3 k-mesh, spin-polarised): 29 s on 4 vCPUs (AMD EPYC).", "PBEsol single point (52 atoms, 128 k-points, spin-polarised): 32 s on 16 vCPUs (AMD EPYC).", "PBEsol relaxation (52 atoms, 54 k-points, spin-polarised, 5 steps): 37 s on 16 vCPUs (AMD EPYC).", "PBEsol DFPT electron–phonon coupling with its ground state and Boltzmann resistivity (52 atoms, 32 k-points, 4-point q-mesh, 864-point fine k- and q-mesh, spin-polarised): 9.9 h on 60 vCPUs (Intel Xeon).", "Together these used 597 vCPU-hours."]}}